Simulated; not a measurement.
{"formula": "RbCuZrS3", "space_group": "Cmcm", "property": "relaxed structure and ground state", "method": {"name": "PBEsol", "program": "dft", "in_general": "The crystal is relaxed with density functional theory in a plane-wave PAW code, using PBEsol, a GGA functional, with spin. DFT starts from a learned potential's guess (PET-MAD or PET-OMat) where that lies near the starting structure, and from the starting structure too where the guess goes far. A few collinear magnetic orders are tried wherever a moment survives, and the relaxation keeps the starting symmetry unless such an order lowers it. All this is at 0 K, for perfectly ordered crystals, without zero-point energy, spin–orbit coupling, a Hubbard U or long-range dispersion forces."}, "structure": {"cell": {"a": 3.716, "b": 14.581, "c": 9.697}, "sites": [["Rb", "4c", 0, 0.256, 0.25], ["Cu", "4c", 0, 0.5328, 0.25], ["Zr", "4a", 0, 0, 0], ["S", "4c", 0, 0.9391, 0.25], ["S", "8f", 0, 0.383, 0.5537]], "relaxed_in": "PBEsol", "starting_structure": "a calculated one from the Alexandria database", "before_relaxation": {"space_group": "Cmcm", "cell": {"a": 3.785, "b": 14.941, "c": 9.861}, "sites": [["Rb", "4c", 0, 0.2562, 0.25], ["Cu", "4c", 0, 0.5328, 0.25], ["Zr", "4a", 0, 0, 0], ["S", "4c", 0, 0.94, 0.25], ["S", "8f", 0, 0.385, 0.5535]]}}, "values": {"volume_Å3_per_atom": 21.89, "density_g_per_cm3": 4.25, "formation_energy_eV_per_atom": -1.33, "band_gap_eV": 0.52, "least_direct_gap_eV": 0.52, "magnetic_order": "none"}, "notes_on_the_results": {"notes": ["Relaxed RbCuZrS₃: space group Cmcm, 12 atoms in the primitive cell, 21.89 Å³ per atom, 4.25 g/cm³", "Neighbours: Rb has 8 S (2 at 3.25, 4 at 3.34 and 2 at 3.48 Å). Cu has 4 S (2 at 2.27 and 2 at 2.31 Å) and 4 Zr at 3.09 Å [CuS₄ tetrahedron, angles 107 to 114°]. Zr has 6 S at 2.58 Å and 4 Cu at 3.09 Å [ZrS₆ octahedron]. S1 has 2 Cu at 2.31 Å (107° apart), 2 Zr at 2.58 Å and 2 Rb at 3.25 Å. S2 has 1 Cu at 2.27 Å, 2 Zr at 2.58 Å and 3 Rb (2 at 3.34 and 1 at 3.48 Å). The shortest Rb–Rb distance is 3.72 Å, Cu–Cu 3.72 Å, Zr–Zr 3.72 Å and Rb–Cu 3.75 Å.", "Formation energy: −1.330 eV per atom, from bcc Rb (space group Im-3m), fcc Cu (space group Fm-3m), hcp Zr (space group P6_3/mmc) and orthorhombic S₈ (space group Fddd).", "Magnetism: no moments survive from a start with parallel spins.", "Band gap (PBEsol): 0.52 eV, direct, at Γ."]}, "run_times": {"this_calculation": ["The learned potential PET-MAD, first guess at the structure, which DFT may not use (12 atoms): 14 s on 4 vCPUs (Intel Xeon).", "PBEsol single point, 3 runs (12 atoms): from 6 s (144 k-points) to 8 s (192 k-points) on 4 vCPUs (AMD EPYC), summing to 21 s.", "PBEsol relaxation (12 atoms, 80 k-points, 6 steps): 13 s on 4 vCPUs (AMD EPYC).", "PBEsol single point with band energies (12 atoms, 120 k-points, bands at 118 k-points): 6 s on 16 vCPUs (AMD EPYC).", "PBEsol single point with band energies (12 atoms, 120 k-points, bands at 4 k-points): 5 s on 4 vCPUs (AMD EPYC).", "Together these used 5.1 vCPU-minutes."]}}